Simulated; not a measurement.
{"fragment": "cyclo[C(CH3)(SiI3)CHCHCHCH]", "formula": "SiC6H7I3", "face": "PtSi(011)", "about": "Part of a network of reactions for the thermal atomic layer deposition of PtSi on itself. The slab was cut from the crystal at rev-vdW-DF2's lattice (a = 5.657, b = 3.626, c = 5.967 Å), and is 8.2 Å thick, with its lowest 50% of atoms held and Si outermost. In rev-vdW-DF2 it had the lowest surface energy of 37 endings of 9 low-index faces that aren't polar, each in its smallest cell, at chemical potentials midway between those of the film's equilibria with its two neighbouring solids. In rev-vdW-DF2's tests of this slab with Cl, CO and an adatom, a finer k-mesh than the energies' moved an energy of adsorption by up to 0.02 eV (1.4%), and more held layers by 0.11 eV (9.7%), where the percentages are of those energies' mean size.", "method": "Plane-wave PAW DFT. rev-vdW-DF2 made the structures and vibrations, from starts that learned potentials proposed, and r²SCAN+rVV10, optB88-vdW and RPBE are single points on those structures. optB88-vdW is close kin to rev-vdW-DF2, so their agreement shows little, and RPBE has no dispersion, so it binds large fragments too weakly. A star marks what is adsorbed. Each fragment is alone in its cell on a clean face, where a film that grows is crowded and rough. Energies are electronic, with no zero-point energy unless they say so. The slab is Pt48Si48, with its lowest 48 atoms held, in a cell of 1.58 nm² by 27.5 Å, with a dipole correction. Its k-mesh is 2×2 shifted for structures and 2×2 shifted for energies, which are extrapolated from a Gaussian smearing of 0.2 eV. Each energy had a search for lower electronic states. rev-vdW-DF2's also tested for a magnet, and the other methods have spin only where it found one. Free molecules and solids were relaxed in rev-vdW-DF2 too, in cells and meshes of their own, and each method has one cutoff for them and the slab. Atoms count as bonded within 1.22 times the sum of their covalent radii plus 0.1 Å, and hollows of different stacking aren't told apart. Wavenumbers are with the slab held still, so by the reduced mass the stretch of a bond to one of its atoms is too low, by up to about half where that atom is much the lighter.", "search": "The learned potential PET-MAD relaxed 112 starts, which were made by bringing the free molecule down onto the face, so a form that lies behind a barrier isn't among them. It then tried 96 changes to the lowest. Another learned potential relaxed 144 more starts. DFT relaxed 4 of the proposed structures.", "known_errors": ["Against 9 binding energies of H, O and small molecules on Ru, Rh and Ir, derived from measurements, the mean absolute error was 0.33 eV (29% of the mean size) in rev-vdW-DF2, 0.49 (43%) in r²SCAN+rVV10, 0.33 (29%) in optB88-vdW and 0.29 (25%) in RPBE. In rev-vdW-DF2, all of them were too strong. RPBE's error is mostly that of NH₃ and two alkanes, which it binds too weakly or not at all. In rev-vdW-DF2, 7 differences between them of over 0.2 eV (0.61 on average) were 25% off, and 100% had the right sign. So rev-vdW-DF2 missed our pass mark (0.2 eV and 25%, with differences under 50% off and 85% right in sign). Trends between faces are barely tested. No measured case had a halogen, a precursor or a large ligand, or was on Mo or a compound.", "A random 75 early fragments were searched again, about three times as hard and from another seed. In rev-vdW-DF2 that found a state over 0.1 eV lower (3% of a mean formation energy) in 6 of them, by at most 0.8 eV. The larger ones among them had had about 50 to 65 starts on PET-MAD, where later ones have 112."], "adsorption_energy_eV": {"reaction": "cyclo[C(CH3)(SiI3)CHCHCHCH](g) → cyclo[C(CH3)(SiI3)CHCHCHCH]*", "rev-vdW-DF2": -1.89, "r²SCAN+rVV10": -2.28, "optB88-vdW": -1.9, "RPBE": -0.36, "range": "1.92 eV, 119% of their mean size (0.39 eV without RPBE)", "signs": "agree"}, "formation_energy_eV": {"reaction": "6 CH4(g) + SiH4(g) + 3 HI(g) → cyclo[C(CH3)(SiI3)CHCHCHCH]* + 12 H2(g)", "rev-vdW-DF2": 2.5, "r²SCAN+rVV10": 2.89, "optB88-vdW": 2.39, "RPBE": 5.37, "range": "2.98 eV, 91% of their mean size (0.50 eV without RPBE)", "signs": "agree"}, "desorption": {"about": "Whole, by detailed balance with an ideal gas, assuming that every collision sticks with no barrier, on 15 sites a nm². It may react sooner. The adsorbate's atoms vibrate harmonically on a rigid slab, with imaginary modes and those under 50 cm⁻¹ raised to that, which understates the entropy of what is loosely bound.", "°C": [200, 300, 400], "rev-vdW-DF2_zero_point_change_on_adsorbing_eV": 0.01, "free_energy_of_adsorption_at_10_Pa_eV": {"rev-vdW-DF2": [-0.29, 0.04, 0.36], "r²SCAN+rVV10": [-0.68, -0.35, -0.02], "optB88-vdW": [-0.3, 0.03, 0.36]}, "log10_rate_constant_per_s": {"rev-vdW-DF2": [0.5, 3.9, 6.2], "r²SCAN+rVV10": [-3.6, 0.5, 3.3], "optB88-vdW": [0.4, 3.8, 6.1], "range": [4.1, 3.4, 2.9]}, "unbound_at_this_structure_or_too_weakly_bound_for_a_rate_in": ["RPBE"]}, "in_rev-vdW-DF2": {"bonded": "C to 1 Si (×2)", "bonds_to_the_slab_Å": {"C10–Si(s)": [1.97], "C16–Si(s)": [1.94]}, "own_bonds_Å": {"C1–C5": 1.53, "C5–Si6": 1.96, "Si6–I7": 2.47, "Si6–I8": 2.47, "Si6–I9": 2.47, "C5–C10": 1.56, "C10–C12": 1.51, "C12–C14": 1.37, "C5–C16": 1.57, "C14–C16": 1.5}, "bader_charge_e": -1.04, "bader_charges_e": {"C1": -0.01, "C5": -0.55, "Si6": 1.87, "I7": -0.45, "I8": -0.44, "I9": -0.45, "C10": -0.57, "C12": -0.08, "C14": -0.07, "C16": -0.6}, "work_function_eV": {"clean": 5.07, "with_it": 4.82}, "largest_move_of_a_slab_atom_Å": 0.14, "wavenumbers_cm-1": "12 14 17 48 50 52 81 83 126 131 156 160 198 253 260 340 342 381 400 413 533 568 653 706 742 758 802 868 914 937 944 1019 1043 1061 1085 1093 1111 1180 1227 1295 1352 1425 1428 1463 2922 2953 2964 2984 3013 3095 3111", "poses_and_their_eV_above_it_on_the_structures_mesh": [["C to 1 Si (×2)", 0.0], ["C to 1 Si (×2)", 0.12]], "structure_Å": "C1 0.00 0.00 2.29; H2 -0.30 0.14 1.24; H3 -0.90 -0.28 2.86; H4 0.36 0.97 2.66; C5 1.08 -1.07 2.39; Si6 1.38 -1.31 4.31; I7 2.05 0.87 5.27; I8 3.14 -2.93 4.91; I9 -0.72 -2.08 5.35; C10 0.72 -2.48 1.81; H11 0.09 -3.09 2.47; C12 2.08 -3.08 1.53; H13 2.27 -4.15 1.47; C14 3.06 -2.11 1.51; H15 4.13 -2.31 1.42; C16 2.49 -0.74 1.78; H17 3.12 -0.11 2.42; Si(s) 0.07 -2.59 -0.04; Si(s) 2.49 -0.04 -0.03"}, "run_times": ["a search for a fragment's poses with the learned potential PET-MAD (113 atoms): 1,467 s on 16 vCPUs (AMD EPYC).", "relaxations with a learned potential, and not DFT (113 atoms): 22 s on one shared H100.", "rev-vdW-DF2 relaxation of a slab, 5 runs (96 to 113 atoms): 43 to 489 s each on 16 vCPUs (AMD EPYC, Intel Xeon).", "rev-vdW-DF2 single point on a slab, with a search for lower electronic states, 3 runs (96 to 113 atoms): 36 to 480 s each on 16 vCPUs (AMD EPYC, Intel Xeon).", "r²SCAN+rVV10 single point on a slab, with a search for lower electronic states, 2 runs (96 to 113 atoms): 139 to 191 s each on 16 vCPUs (AMD EPYC).", "optB88-vdW single point on a slab, with a search for lower electronic states, 2 runs (96 to 113 atoms): 39 to 50 s each on 16 vCPUs (AMD EPYC).", "RPBE single point on a slab, with a search for lower electronic states, 2 runs (96 to 113 atoms): 25 to 92 s each on 16 vCPUs (AMD EPYC, Intel Xeon).", "rev-vdW-DF2 force constants of an adsorbate by finite differences in the DFT code, 3 runs (113 atoms): 1,024 to 1,521 s each on 16 vCPUs (AMD EPYC, Intel Xeon)."]}